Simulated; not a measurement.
{"formula": "MgCu4Ga", "space_group": "F-43m", "property": "relaxed structure and formation energy", "method": {"name": "r²SCAN", "program": "dft", "known_error": "On alloys and other crystals with few anions or none in our tests, it missed measured formation enthalpies by 0.05 eV per atom and volumes by 1.5% on average. Its competing phases and elements may have used any of our builds. Put on one zero, their energies agreed within 0.13 meV per atom in nine of ten, but about one magnetic run in fifty ended in another state."}, "notes": ["A learned potential took the relaxation's first steps, and DFT finished it. No distortion of lower symmetry was looked for, except any that an order of spins or orbitals brings, so the crystal may be unstable against one.", "The hull is built from a list of measured and predicted phases of these elements, in the same method. Most of those were relaxed by a learned potential and then loosely by DFT, which in a few left the potential's cell as it was.", "In our tests the cohesive energies of 22 transition metals missed by 0.4 eV per atom on average, and a compound carries its elements' errors in proportion.", "The states at the Fermi level are averaged over about 0.1 eV.", "The formation energy is relative to hcp Mg, fcc Cu and α-Ga.", "Our list of phases has no other structure of this formula, so none was compared."], "values": {"formation_energy_eV_per_atom": -0.085, "energy_above_hull_meV_per_atom": 72, "cohesive_energy_eV_per_atom": 3.44, "band_gap_eV": 0.0, "states_at_fermi_level_per_eV_per_atom": 0.44, "unenhanced_sommerfeld_coefficient_mJ_per_K2_per_mol_of_atoms": 1.04, "density_g_per_cm3": 7.19, "volume_Å3_per_atom": 13.4, "magnetic_order": "none", "dimensions_of_bonding": 3, "is_polar": false, "nearest_neighbours_Å": {"Cu–Cu": 2.42, "Cu–Ga": 2.84, "Mg–Cu": 2.84}, "neighbours": {"Mg": "12 Cu at 2.84 Å and 4 Ga at 2.97 Å", "Cu": "6 Cu at 2.42 Å, 3 Ga at 2.84 Å and 3 Mg at 2.84 Å [icosahedron]", "Ga": "12 Cu at 2.84 Å and 4 Mg at 2.97 Å"}, "lowest_mixture_of_other_formulas": [{"formula": "Cu5Ga", "space_group": "P-62m", "share_of_atoms": 0.5, "formation_energy_eV_per_atom": -0.075, "structure_is_by_analogy": true}, {"formula": "Mg2Cu3Ga", "space_group": "P6_3/mmc", "share_of_atoms": 0.5, "formation_energy_eV_per_atom": -0.238, "structure_is_from": "Alexandria"}], "energy_above_that_mixture_meV_per_atom": 72}, "structure": {"cell": {"a": 6.851}, "sites": [["Mg", "4a", 0, 0, 0], ["Cu", "16e", 0.6249, 0.6249, 0.6249], ["Ga", "4c", 0.25, 0.25, 0.25]], "relaxed_in": "r²SCAN", "before_relaxation": {"source": "a calculated one from the Alexandria database", "space_group": "F-43m", "cell": {"a": 6.956}, "sites": [["Mg", "4a", 0, 0, 0], ["Cu", "16e", 0.625, 0.625, 0.625], ["Ga", "4c", 0.25, 0.25, 0.25]]}}, "notes_on_the_results": {"notes": ["The relaxed crystal is itself among the listed phases, one built by analogy with a form of MgCu₄In.", "No lower state came from starting with parallel spins."]}, "run_times": {"relaxation_and_ground_state": ["The learned potential PET-MAD, first guess at the structure, which DFT may not use (6 atoms): 12 s on 4 vCPUs (Intel Xeon).", "r²SCAN single point, 5 runs (6 atoms): from 6 s (432 k-points, light settings) to 9 s (432 k-points, spin-polarised, light settings) on 4 vCPUs (AMD EPYC), summing to 41 s.", "r²SCAN relaxation (6 atoms, 8×8×8 k-mesh, 5 steps): 12 s on 4 vCPUs (AMD EPYC).", "r²SCAN single point with band energies (6 atoms, 8×8×8 k-mesh, bands at 108 k-points): 12 s on 4 vCPUs (AMD EPYC).", "Together these used 5.1 vCPU-minutes."]}}